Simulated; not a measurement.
{"formula": "NiRh4Ga3", "space_group": "Pmmm", "property": "optical response and colour of a metal", "method": {"name": "r²SCAN", "program": "dft", "known_error": "In our tests on 21 metals, its reflectance near 633 nm missed the measured one by 4 percentage points in the median, but by 19 to 28 in copper, TiN and AuAl₂, and in an earlier test by 38 in VN."}, "notes": ["The spectrum is that of independent particles, without local fields or spin–orbit coupling. The free electrons' damping isn't calculated, but taken as 0.1 eV. The transitions between bands are smeared by 0.1 eV, and their lifetimes, which would smooth peaks and dips, are left out.", "A reflectance is a flat surface's at normal incidence, and the colour is that of its mirror reflection in daylight. They and ε are means over polarisations. The film is free-standing and has that mean ε, and the sunlight is AM1.5G. The sphere is far smaller than the wavelength, and a value for a range is a mean over photon energy.", "These are the figures of the magnetic order that is given, and can change much with that order. The plasma energy and colour can be far off if the moments are false.", "The lowest plasmon is taken as the first energy at which ε₁ rises through zero with an ε₂ under 2, or under 5 if that zero is sharp. The strongest peak of energy loss can lie far higher. Over 8 eV ε₁ often grazes zero, so the plasmon can be many eV wide, and another zero could have counted. Its energy hasn't been tested against measurement.", "The remaining notes are on the crystal's structure and ground state.", "r²SCAN can give a metal moments that are too large, or that the real one lacks, and can choose the wrong order."], "structure": {"cell": {"a": 2.991, "b": 4.202, "c": 8.429}, "sites": [["Ni", "1a", 0, 0, 0], ["Rh", "1f", 0.5, 0.5, 0], ["Rh", "1h", 0.5, 0.5, 0.5], ["Rh", "2s", 0.5, 0, 0.2528], ["Ga", "1c", 0, 0, 0.5], ["Ga", "2r", 0, 0.5, 0.2417]], "relaxed_in": "r²SCAN", "starting_structure": "a calculated one from the Alexandria database"}, "values": {"unscreened_plasma_energy_of_free_electrons_eV": 3.59, "least_unscreened_plasma_energy_over_polarisations_eV": 3.21, "polarisation_of_plasmon_and_onset": "along a", "lowest_plasmon_eV": 19.71, "interband_onset_eV": null, "reflectance_percent": {"450 nm": 50, "550 nm": 55, "633 nm": 57, "650 nm": 57}, "permittivity_at_633_nm": {"ε1": 1.3, "ε2": 25}, "interband_ε2": {"0.5 eV": 38, "0.75 eV": 37, "1 eV": 29, "1.25 eV": 30, "1.5 eV": 28, "2 eV": 25, "3 eV": 15, "5 eV": 5.5}, "colour_CIELAB": {"L*": 79, "a*": 0, "b*": 4, "C*": 4}, "sunlight_absorbed_by_an_opaque_piece_percent": 44, "daylight_through_a_10_nm_film_percent": 21, "width_of_hyperbolic_range_eV": 0.0, "absorption_of_a_small_sphere_in_water_um2_per_um3": {"400 to 700 nm": 14, "700 to 1350 nm": 4.4}, "mean_interband_ε2_from_800_to_2500_nm": 32}, "ground_state": {"method": "r²SCAN", "program": "dft", "energy_above_hull_meV_per_atom": 13, "magnetic_order": "ferromagnetic"}, "notes_on_the_results": {"notes": ["The free electrons' plasma energy is 3.59 eV (4.1 along a, 3.4 along b and 3.2 along c). The plasmon is given for light polarised along a, where the crystal conducts best. That polarisation's ε₁ first rises through zero at 0.69 eV, but with an ε₂ of 33 that is too damped to count as a plasmon. The lowest zero that is sharp, or has little loss, is the plasmon at 19.71 eV.", "For light polarised along a, the ε₂ of the transitions between bands is already over 1 at 0.3 eV, the lowest energy that is looked at, so no onset is given. A clear window, in which it stays under 1 just above the plasmon, is looked for only where the plasmon lies under 5 eV.", "Between 0.5 and 5 eV, a small sphere of it in water absorbs with its most prominent peak at 4.68 eV, where its cross-section for each volume is 65 μm² per μm³ and ε is −0.80 + 6.0i for the polarisation that absorbs most. The sphere's plasmon needs ε₁ near −3.5 and a small ε₂.", "From 1.99 eV to 2.33 eV, ε₁ is negative for one polarisation and positive for another, and that is the widest of several such stretches. But to count as hyperbolic it has to be larger in size than ε₂ in both, and no such range is 0.05 eV wide. Within that stretch it comes nearest at 2.16 eV, where ε is −1.7 + 23i along a, −1.2 + 20i along b and 0.89 + 22i along c.", "The remaining notes are on the crystal's structure and ground state.", "The crystal lies 13 meV per atom above another structure of this formula, one built by analogy with a form of ErRh₄Ga₃, in space group R-3m."]}, "run_times": {"this_property": ["r²SCAN single point with independent-particle optics (8 atoms, 864 k-points, 59 empty bands, k·p interpolation between the k-points, spin-polarised): 21 min on 16 vCPUs (AMD EPYC)."]}}